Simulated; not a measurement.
{"formula": "Ni5Ir", "space_group": "P-62m", "property": "phonon-limited electrical resistivity", "method": {"name": "Harmonic phonons and their coupling to each spin's electrons by linear response in PBEsol, without spin–orbit coupling, and then the Boltzmann equation with the spins held in the ground state's order, whose result our own script scales to the converged plasma energies", "program": "dft", "known_error": "It leaves out magnons and disorder of the spins, and in our tests it gave 0.24 to 0.79 times the measured resistivities of seven magnets that are ordered at 300 K, and Fe's current a polarisation of 21%, against 77% measured in a film (arXiv:2412.20531)."}, "notes": ["Its metals are perfectly ordered here, and a real alloy of them may not be. The resistivity is the ordered model's. Scattering by disorder is left out, and can far outweigh the phonons', so the disordered alloy's may be many times higher.", "The mesh of phonons stands for a supercell 12 Å wide.", "The resistivity that is given without an axis is the inverse of the conductivity's mean over directions, any mean free path is a mean too, and each plasma energy a root mean square.", "Magnons and disorder of the spins are left out. They add to the resistivity and mix the two spins' currents, the more so the nearer the ordering temperature is, which isn't calculated here. Spin–orbit coupling, which mixes the spins, is left out too, and may matter with Ir.", "A magnet's phonons are interpolated plainly, with no correction from the mesh for the Fermi surface, which can put λ a fifth or more off.", "These numbers are for spins that are held in order, which can itself make directions differ. If the real crystal orders only below 300 K, or not at all, then at 300 K its current isn't polarised, and any disordered moments may scatter more than the phonons do.", "It's in PBEsol since we don't run r²SCAN's linear response on magnets.", "The remaining notes are on the crystal's structure and ground state.", "The magnetic orders were compared without spin–orbit coupling, which is strong on Ir, and can change which is lowest.", "r²SCAN can give a metal moments that are too large, or that the real one lacks, and can choose the wrong order."], "caution": "Some of these results are doubtful; see the notes after them.", "structure": {"cell": {"a": 4.356, "c": 4.116}, "sites": [["Ni", "2c", "1/3", "2/3", 0], ["Ni", "3g", 0.3398, 0, 0.5], ["Ir", "1a", 0, 0, 0]], "relaxed_in": "r²SCAN", "starting_structure": "a calculated one from the Alexandria database"}, "values": {"resistivity_300K_microohm_cm": 18, "resistivity_by_axis_300K_microohm_cm": {"a": 16, "c": 30}, "current_weighted_mean_free_path_300K_nm": 11, "currents_spin_polarisation_towards_the_majority_percent": 63, "largest_size_of_that_polarisation_along_any_direction_percent": 72, "carriers_by_spin": {"majority": {"plasma_energy_eV": 3.1, "states_at_fermi_level_per_eV_per_atom": 0.54, "electron_phonon_coupling_lambda": 0.25, "transport_electron_phonon_coupling": 0.27}, "minority": {"plasma_energy_eV": 2.3, "states_at_fermi_level_per_eV_per_atom": 1.76, "electron_phonon_coupling_lambda": 0.59, "transport_electron_phonon_coupling": 0.65}}}, "ground_state": {"method": "r²SCAN", "program": "dft", "energy_above_hull_meV_per_atom": 27, "magnetic_order": "ferromagnetic"}, "notes_on_the_results": {"notes": ["The values aren't for the structure given, but for the one to which it relaxes again in PBEsol, where its volume is 1.3% smaller. The moments within its atoms' spheres are 19% below the ground state's, and its net moment is 3.89 μB per formula unit, against the ground state's 4.63.", "The current is shared between the spins by Ziman's formula, as if only phonons scattered, and no collision flipped a spin. Its polarisation is then +63% in the mean over directions, and runs from +26% to +72% with the direction.", "Any mean free path isn't scaled to the converged plasma energies, and its convergence wasn't checked. With an eighth of the points on the mesh for the Fermi surface, the resistivity differs by up to 11%. For a spin that carries much of the current, the density of states on the mesh for the Fermi surface is 3% above the converged one, so λ is probably about as much too high. The phonons' own mesh wasn't refined. The phonons were calculated directly at none of the wavevectors that would double the primitive cell, so an instability there could be missed.", "The remaining notes are on the crystal's structure and ground state.", "Another structure of this formula, one from Alexandria in space group C2/m, lies 13 meV per atom below the crystal."]}, "run_times": {"this_property": ["PBEsol single point, 2 runs (6 atoms, spin-polarised): 13 s (162 k-points) and 30 s (12×12×12 k-mesh) on 4 vCPUs (Intel Xeon).", "PBEsol relaxation (6 atoms, 9×9×9 k-mesh, spin-polarised, 6 steps): 24 s on 4 vCPUs (Intel Xeon).", "PBEsol DFPT electron–phonon coupling with its ground state and Boltzmann resistivity (6 atoms, 9×9×9 k-mesh, 3×3×3 q-mesh, 20×20×20 fine k- and q-mesh, spin-polarised): 44 min on 60 vCPUs (Intel Xeon).", "Together these used 44 vCPU-hours."]}}